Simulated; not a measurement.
{"formula": "Zr5Ga3", "space_group": "P6_3/mcm", "property": "electron–phonon coupling and superconductivity", "method": {"name": "An attempt at harmonic phonons and their coupling to the electrons by linear response in r²SCAN, without spin–orbit coupling, and then at the isotropic Eliashberg equations, with an assumed μ* of 0.13, the conventional value (arXiv:cond-mat/9604124), which we take at the phonons' root mean square energy", "program": "dft", "known_error": "In our tests on 39 superconductors it gave 0.3 to 5.5 times the measured transition temperature, and typically 1.3 times, on 20 its λ was typically 1.5 times the value inferred from experiment, and a few metals that hardly superconduct, or don't, got transitions of up to 12 K."}, "notes": ["Spin fluctuations are left out, and if they are strong here they would lower the transition, or remove it."], "caution": "Some of these results are doubtful; see the notes after them.", "values": {"electron_phonon_coupling_lambda": null, "superconducting_temperature_K": null}, "structure": {"cell": {"a": 8.091, "c": 5.768}, "sites": [["Zr", "4d", "1/3", "2/3", 0], ["Zr", "6g", 0.2429, 0, 0.25], ["Ga", "6g", 0.6079, 0, 0.25]], "relaxed_in": "r²SCAN", "starting_structure": "a calculated one from the Materials Project"}, "ground_state": {"method": "r²SCAN", "program": "dft", "energy_above_hull_meV_per_atom": 4, "magnetic_order": "ferromagnetic"}, "notes_on_the_results": {"notes": ["No value is given. The ground state has moments, which a run in PBEsol didn't keep, and this calculation is of the crystal without them.", "The run's numbers follow all the same. They may be far off.", "The DFT code relaxed the crystal again in r²SCAN, where its volume is 0.2% smaller. Linear response gave its harmonic phonons and their coupling to the electrons, on a mesh that stands for a supercell 11 Å wide. The electrons' smearing of 0.4 eV, with which the phonons were calculated, can hide a weak charge-density wave. For the sums over the Fermi surface, the phonons and their coupling were interpolated onto a much denser mesh.", "Coupling: λ = 0.76, with 1.05 states per eV per atom at r²SCAN's Fermi level. The density of states is averaged over much less than 0.1 eV, and a mean over that range differs from it. The phonons that couple have a logarithmic mean of 13.0 meV and a root mean square of 15.5 meV, so λ⟨ω²⟩ = 183 meV². That product goes inversely as the mass of the atoms that move, so it weighs light atoms most, and compares the strength of scattering only between crystals of like masses. The highest phonon is 29.8 meV.", "Phonons under 13.4 meV give half of λ. By wavevector, the 44% of the zone that couples most strongly gives half. The three lowest of the 48 branches give 20%. By the atoms that move, Zr gives 0.51 and Ga gives 0.26.", "Transition: the isotropic Eliashberg equations give 4.8 K with an assumed repulsion of μ* = 0.13 at the phonons' root mean square energy, 6.2 K with 0.10 and 3.5 K with 0.16. McMillan's formula gives 5.1 K, and Allen and Dynes's 5.3 K.", "The anisotropic equations, which let the gap vary over the Fermi surface as it can in a clean crystal, and follow the density of states away from the Fermi level, give 5.0 K. At a quarter of that temperature, the middle 90% of the states at the Fermi level have gaps of 0.59 to 0.94 meV, a spread of 46% of their mean.", "The coupling makes the electrons 1 + λ = 1.76 times as heavy, and with that their heat capacity over the temperature is γ = 35.06 mJ/(mol K²) per formula unit. The bands alone give a plasma energy of E = 2.6 eV and a Fermi speed of v = 0.23 × 10⁶ m/s, in the mean over directions. Without defects, the London penetration depth is then ħc√(1 + λ)/E = 100 nm. Mitrović's fit gives a superconducting gap of Δ = 0.75 meV for the isotropic transition, and so a coherence length of ħv/(πΔ(1 + λ)) = 35.7 nm.", "With an eighth of the points on the mesh for the Fermi surface, λ comes out 2% lower, and the transition 0.2 K lower. The density of states on the mesh for the Fermi surface is 4% above the converged one, so λ is probably about as much too high. The figure that is given for the states at the Fermi level is the converged one, and not the mesh's. The phonons' own mesh wasn't refined.", "The remaining notes are on the crystal's structure and ground state.", "Learned potentials relaxed some other structures of this formula and put them higher, and DFT didn't calculate them, so one may still be lower.", "DFT often gives a metal weak moments that the real one lacks, so this one's may not be real."]}, "run_times": {"this_property": ["r²SCAN single point, 2 runs (16 atoms): 11 s (36 k-points) and 22 s (324 k-points) on 4 vCPUs (AMD EPYC).", "r²SCAN relaxation (16 atoms, 175 k-points, 5 steps): 13 s on 16 vCPUs (AMD EPYC).", "r²SCAN DFPT electron–phonon coupling with its ground state, Boltzmann resistivity and Eliashberg equations (16 atoms, 6×6×6 k-mesh, 2×2×2 q-mesh, 14×14×14 fine k- and q-mesh): 1.9 h on 60 vCPUs (AMD EPYC).", "Together these used 113 vCPU-hours."]}}